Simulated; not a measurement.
{"formula": "Cs3TlSb2", "space_group": "Ibam", "property": "Mössbauer parameters", "of": {"nucleus": "121Sb"}, "method": {"name": "r²SCAN+rVV10", "program": "dft", "known_error": "In our tests its isomer shifts missed 16 measured ones by 0.5 mm/s on average, and its quadrupole couplings missed 83 measured ones of various elements, three of them Sb's, by 10% in the median."}, "notes": ["The parameters are for atoms at rest. Velocities are for the γ ray of 37.13 keV. The coupling is eQVzz, for the ground level's tabulated quadrupole moment Q of −543 mb (Stone, IAEA, INDC(NDS)-0833, 2021).", "The isomer shift is against InSb, from the density at the nucleus by a straight line that is fitted to the measured shifts of 16 sites. In our tests that line put InSb itself at +0.47 mm/s, and not at zero. How well it ranks similar crystals hasn't been tested.", "Spin–orbit coupling is left out, which can move the gradients at and beside Tl and Sb. In our tests it moved some heavy elements' by next to nothing, and Bi's in Bi₂Se₃ by over half.", "The remaining notes are on the crystal's structure and ground state.", "Without spin–orbit coupling, a narrow gap in r²SCAN+rVV10 of a compound of Sb, Te, Hg or Tl can be too wide as well as too narrow."], "structure": {"cell": {"a": 8.884, "b": 16.286, "c": 7.764}, "sites": [["Cs", "4a", 0, 0, 0.25], ["Cs", "8j", 0.2191, 0.3317, 0], ["Tl", "4b", 0.5, 0, 0.25], ["Sb", "8j", 0.1828, 0.598, 0]], "relaxed_in": "r²SCAN+rVV10", "starting_structure": "a calculated one from the Alexandria database"}, "values": {"sites": {"Sb": {"isomer_shift_mm_per_s": -0.04, "quadrupole_coupling_mm_per_s": 14.4, "Vzz_1e21_V_per_m2": -32.8, "asymmetry": 0.22, "Vzz_axis": "at 88° to its shortest bond (to Tl)"}}}, "ground_state": {"method": "r²SCAN+rVV10", "program": "dft", "energy_above_hull_meV_per_atom": 29, "magnetic_order": "none"}, "notes_on_the_results": {"notes": ["By Löwdin's projections, Sb's valence shell holds 1.58 s and 3.68 p electrons, of which the p orbital along the axis of Vzz holds 1.44 electrons, and the two across it 1.12 each on average. These counts move charge from anions to cations, so they compare only between sites with like neighbours, and to about 0.03 electron. In our tests such counts followed large changes of a gradient, but not always those of about 10%. In a few test crystals an s electron was worth about −19 mm/s of shift, and a p electron +1."]}, "run_times": {"this_property": ["r²SCAN+rVV10 single point with electric field gradients (12 atoms, 75 k-points): 66 s on 4 vCPUs (Intel Xeon).", "r²SCAN+rVV10 single point (12 atoms, 75 k-points): 70 s on 4 vCPUs (Intel Xeon).", "Together these used 9.1 vCPU-minutes."]}}